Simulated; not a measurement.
{"formula": "AmCm3(PO4)4", "space_group": "Cm", "property": "band gap", "method": {"name": "HSE06, without phonons or spin–orbit coupling", "program": "our DFT code", "known_error": "We have no test on such magnets, and in our tests on four magnetic dioxides of actinides HSE06 missed the measured gap by 0.3 eV on average."}, "notes": ["With americium this gap may depend on the code: in our one test, of its diiodide, VASP's was 0.4 eV narrower than our DFT code's.", "HSE06 with spin–orbit coupling isn't set up here for magnets.", "Spin–orbit coupling, which is left out, splits a partly filled f shell, and may change this gap markedly.", "The remaining notes are on the crystal's structure and ground state.", "Nearly all the compounds of Am and Cm from which the hull is built are copies of like elements' compounds, so a missing competing phase is likelier than usual.", "A partly filled 5f shell has several states in r²SCAN, and a calculation can end in one that is up to 0.1 eV per atom above the lowest, with another gap and another ranking of the magnetic orders. In our tests against measurement, r²SCAN bound trivalent americium too weakly, by about 0.8 eV for each Am atom, and tetravalent by 0.4. So it can make americium divalent where it really isn't.", "The ground state's moments on americium are the spins alone, without the orbital moments that spin–orbit coupling brings. In trivalent americium, the usual kind, the orbital moment cancels the spin, so americium may really have no moment.", "r²SCAN puts the filled 5f levels of americium too high and the empty ones too low, so the real gap may be much wider than r²SCAN's, as it was by 1.5 to 2 eV in our tests of three dioxides.", "The ground state's band edges weren't searched for again with spin–orbit coupling, so its gap with that may be too wide. The ground state's two gaps alone don't show whether spin–orbit coupling has inverted the bands.", "r²SCAN can choose the wrong magnetic order, or give one to a crystal that really has none."], "caution": "The crystal's structure or ground state is in some doubt; see the notes after the results.", "values": {"band_gap_eV": 3.56, "gap_type": null, "least_direct_gap_eV": null, "band_gap_with_spin_orbit_eV": null}, "structure": {"cell": {"a": 9.417, "b": 7.084, "c": 9.418, "beta": 97.54}, "sites": [["Am", "2a", 0.0004, 0, 0.0003], ["Cm", "2a", 0.1253, 0, 0.6253], ["Cm", "2a", 0.5001, 0, 0.5003], ["Cm", "2a", 0.6253, 0, 0.1254], ["P", "2a", 0.2505, 0, 0.2506], ["P", "2a", 0.3758, 0, 0.8749], ["P", "2a", 0.7499, 0, 0.7499], ["P", "2a", 0.8748, 0, 0.3757], ["O", "2a", 0.2133, 0, 0.8835], ["O", "2a", 0.2411, 0, 0.413], ["O", "2a", 0.3849, 0, 0.7124], ["O", "2a", 0.4129, 0, 0.2413], ["O", "2a", 0.7123, 0, 0.3849], ["O", "2a", 0.7408, 0, 0.9124], ["O", "2a", 0.8834, 0, 0.2132], ["O", "2a", 0.9124, 0, 0.7408], ["O", "4b", 0.1733, 0.3283, 0.6733], ["O", "4b", 0.1738, 0.1715, 0.1739], ["O", "4b", 0.4524, 0.1712, 0.9519], ["O", "4b", 0.4516, 0.3284, 0.4522]], "relaxed_in": "r²SCAN", "starting_structure": "a guess, made by putting other elements into another crystal's structure, with its cell estimated from like compounds, by learned potentials and a fit to DFT's volumes"}, "ground_state": {"method": "r²SCAN", "program": "our DFT code", "energy_above_hull_meV_per_atom": 14, "band_gap_eV": 0.74, "band_gap_with_spin_orbit_eV": 0.49, "magnetic_order": "ferrimagnetic"}, "notes_on_the_results": {"notes": ["Whether the gap is direct is left open, since the calculated cell, of 48 atoms, is nearly 4 copies of a smaller one, whose bands it folds together.", "The remaining notes are on the crystal's structure and ground state.", "Its opposed Am and Cm moments are equal, as in an antiferromagnet, and it counts as ferrimagnetic only because the cell that was calculated lacks the symmetry that relates their sites in the structure that is given.", "In its magnetic order, a distortion shifts atoms by up to 0.02 Å, which is averaged out in the structure that is given."]}, "run_times": {"this_property": ["Our DFT code, HSE06 single point with band energies, 2 runs (48 atoms, 12 k-points, bands at 4 k-points, spin-polarised): 9.2 to 16 min each on 32 vCPUs (AMD EPYC).", "Our DFT code, PBEsol+U single point, 2 runs (48 atoms, 8 k-points, spin-polarised): 34 to 38 s each on 16 vCPUs (AMD EPYC).", "Our DFT code, PBEsol+U search for the lowest filling of the orbitals (48 atoms, 8 k-points, spin-polarised, light settings): 4.1 min on 16 vCPUs (AMD EPYC).", "Together these used 15 vCPU-hours."]}}